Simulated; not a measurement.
{"formula": "CsNiPS4", "space_group": "I4/mcm", "property": "relaxed structure and formation energy", "method": {"name": "r²SCAN+rVV10", "program": "dft"}, "notes": ["A learned potential took the relaxation's first steps, and DFT finished it. No distortion of lower symmetry was looked for, except any that an order of spins or orbitals brings, so the crystal may be unstable against one.", "The hull is built from a list of measured and predicted phases of these elements, in the same method. Most of those were relaxed by a learned potential and then loosely by DFT, which in a few left the potential's cell as it was.", "In our tests the cohesive energies of 22 transition metals missed by 0.4 eV per atom on average, and a compound carries its elements' errors in proportion.", "Our list of phases has no other structure of this formula, so none was compared.", "The gap in r²SCAN+rVV10 is typically 20 to 30% too narrow, by our tests."], "values": {"formation_energy_eV_per_atom": -0.731, "energy_above_hull_meV_per_atom": 48, "cohesive_energy_eV_per_atom": 3.81, "band_gap_eV": 1.25, "gap_is_direct": false, "least_direct_gap_eV": 1.3, "density_g_per_cm3": 2.78, "volume_Å3_per_atom": 29.96, "magnetic_order": "none", "dimensions_of_bonding": 3, "is_polar": false, "nearest_neighbours_Å": {"P–S": 2.05, "Ni–S": 2.2, "Cs–S": 3.59}, "neighbours": {"Cs": "8 S at 3.59 Å", "Ni": "4 S at 2.20 Å [NiS₄ square]", "P": "4 S at 2.05 Å", "S": "1 P at 2.05 Å, 1 Ni at 2.20 Å (P–S–Ni 88°) and 2 Cs at 3.59 Å"}, "lowest_mixture_of_other_formulas": [{"formula": "Cs2NiP2S6", "space_group": "P2_1/c", "share_of_atoms": 0.786, "formation_energy_eV_per_atom": -0.867, "structure_is_from": "the Materials Project"}, {"formula": "NiS2", "space_group": "Pa-3", "share_of_atoms": 0.214, "formation_energy_eV_per_atom": -0.46, "structure_is_from": "the Materials Project"}], "energy_above_that_mixture_meV_per_atom": 48}, "structure": {"cell": {"a": 8.434, "c": 11.793}, "sites": [["Cs", "4a", 0, 0, 0.25], ["Ni", "4d", 0, 0.5, 0], ["P", "4b", 0, 0.5, 0.25], ["S", "16l", 0.1278, 0.6278, 0.1343]], "relaxed_in": "r²SCAN+rVV10", "before_relaxation": {"source": "a calculated one from the Open Quantum Materials Database", "space_group": "I4/mcm", "cell": {"a": 8.493, "c": 11.921}, "sites": [["Cs", "4a", 0, 0, 0.25], ["Ni", "4d", 0, 0.5, 0], ["P", "4b", 0, 0.5, 0.25], ["S", "16l", 0.1268, 0.6268, 0.1337]]}}, "notes_on_the_results": {"notes": ["Through its 4 S, Ni shares edges with 2 P. Through its 4 S, P shares edges with 2 Ni. That count leaves out Cs.", "The formation energy is relative to bcc Cs, ferromagnetic fcc Ni, black P (measured enthalpies usually start from red P or else from white P, which lies higher) and orthorhombic S₈.", "No moments survive from a start with parallel spins.", "The band gap is indirect, from the zone-boundary point k = (0, 0, 1) to the zone-boundary point k = (0.5, 0.5, 0). The least direct gap lies at the zone-boundary point k = (0.5, 0.5, 0). Here k is in the reciprocal axes of the conventional cell."], "on_the_method": {"known_error": "On compounds with a large volume per atom in our tests, it missed measured formation enthalpies by 0.06 eV per atom and volumes by 1.7% on average. Its competing phases and elements may have used any of our builds. Put on one zero, their energies agreed within 0.13 meV per atom in nine of ten, but about one magnetic run in fifty ended in another state."}}, "run_times": {"relaxation_and_ground_state": ["The learned potential PET-OMat, first guess at the structure, which DFT may not use (14 atoms): 10 s on 4 vCPUs (AMD EPYC).", "r²SCAN+rVV10 single point, 2 runs (14 atoms): 16 s (5×5×5 k-mesh) and 22 s (3×3×3 k-mesh, spin-polarised) on 4 vCPUs (Intel Xeon).", "r²SCAN+rVV10 relaxation (14 atoms, 3×3×3 k-mesh, 6 steps): 18 s on 4 vCPUs (Intel Xeon).", "r²SCAN+rVV10 single point with band energies, 2 runs (14 atoms, 3×3×3 k-mesh): 4 s (bands at 25 k-points) and 7 s (bands at 37 k-points) on 16 vCPUs.", "Together these used 7.3 vCPU-minutes."]}}